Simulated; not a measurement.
{"formula": "MnCoB", "space_group": "Pmma", "property": "orbital make-up of the electronic states", "method": {"name": "r²SCAN, with Löwdin's projections of the states", "program": "our DFT code", "known_error": "In our tests on 61 crystals, our DFT code and VASP agreed within 0.05 eV on a centre and 1 point on a share nine times in ten, but another choice of orbitals often changes a share by 10 to 60% of itself, and typically moves a centre by 0.1 eV, or by 0.3 for an early metal's d and 0.7 for a metal's p."}, "notes": ["Our DFT code projects the states on free atoms' orbitals, made orthogonal by Löwdin's method, and our own script averages over energy, so counts and shares are approximate.", "A shell's centre is the mean energy of the middle 80% of its filled states, over all its element's atoms, and its marks are the means around their 10% and 90% points. Its count includes its share of the bonds, so a formally empty shell has one too.", "Energies are from the Fermi level, and states are counted down to −12 eV, or −17 for B 2p. A shell may have gaps between its marks, so its centre is a mean and needn't be a level. Weight in a distant band can pull a mark far out, and the centre too.", "Densities of states are of both spins, and are converged to about 5%, except beside narrow peaks and in dips. Those at the Fermi level are averaged over about 0.1 eV, so beside a steep edge they take in its tail.", "The rest of the states lies in shells that aren't named, such as most elements' outer s, or in no orbital, as between the atoms. Most metals' empty p shells aren't projected on, so their neighbours' counts and shares take in part of that weight.", "The remaining notes are on the crystal's structure and ground state.", "r²SCAN can give a metal moments that are too large, or that the real one lacks, and can choose the wrong order."], "structure": {"cell": {"a": 9.985, "b": 2.904, "c": 5.754}, "sites": [["Mn", "2e", 0.25, 0, 0.1522], ["Mn", "4i", 0.047, 0, 0.7706], ["Co", "2f", 0.25, 0.5, 0.8062], ["Co", "4j", 0.1226, 0.5, 0.4281], ["B", "2e", 0.25, 0, 0.5525], ["B", "4j", 0.0865, 0.5, 0.0546]], "relaxed_in": "r²SCAN", "starting_structure": "a calculated one from the Alexandria database"}, "values": {"filled_shells": {"Mn 3d": {"electrons_per_atom": 5.7, "centre_eV": -2.59, "lower_mark_eV": -5.2, "upper_mark_eV": -0.8}, "Co 3d": {"electrons_per_atom": 7.8, "centre_eV": -2.36, "lower_mark_eV": -4.8, "upper_mark_eV": -0.7}, "B 2p": {"electrons_per_atom": 2.8, "centre_eV": -4.5, "lower_mark_eV": -7.7, "upper_mark_eV": -1.6}}, "states_at_the_fermi_level_per_eV_per_atom": 0.34, "mean_states_per_eV_per_atom_in_ranges_from_the_fermi_level": {"−1.5 to 0 eV": 0.96, "−0.3 to 0 eV": 0.4, "0 to 0.3 eV": 0.33, "0 to 1.5 eV": 0.4}, "shares_at_the_fermi_level_percent": {"Co 3d": 40, "Mn 3d": 34, "B 2p": 17, "the rest": 9}, "states_at_the_fermi_level_per_eV_per_atom_of_its_element": {"Mn 3d": 0.34, "Co 3d": 0.4, "B 2p": 0.17}}, "ground_state": {"method": "r²SCAN", "program": "our DFT code", "energy_above_hull_meV_per_atom": 0, "magnetic_order": "ferromagnetic"}, "notes_on_the_results": {"notes": ["Within 1.5 eV of the Fermi level the density of states, per eV and atom and averaged over about 0.1 eV, is highest (1.55) at the lower end of that range. Within 1.5 eV of the Fermi level it is lowest (0.22) at +0.85 eV."]}, "run_times": {"this_property": ["Our DFT code, r²SCAN single point with density of states (18 atoms, 288 k-points, 1,932-point k-mesh for the density of states, spin-polarised): 99 s on 16 vCPUs (AMD EPYC)."]}}